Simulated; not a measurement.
{"material": "amorphous SiO₂/largely crystalline HfO₂ with an oxide layer of 50% Ac and 50% P", "family": "dipole layers between amorphous silica and largely crystalline hafnia", "design": {"dopant": "P", "codopant": "Ac", "share": 50}, "added_cations_1e14_per_cm2": {"Ac": 3.63, "P": 3.63}, "method": "Learned potentials made this structure. NEP89 quenched the two films, and PET-MAD relaxed them, and then, with every mass set to 25 u, melted the middle of the stack at 5000 K, held it at 3200 K for 4.5 ps, cooled it to 1400 K in 9 ps and then to 100 K, and relaxed it. r²SCAN at 500 eV (PAW, Γ point, dipole correction) then relaxed it for up to 12 steps, towards 0.12 eV/Å. Atoms tagged 0 stayed where the potentials put them, and those tagged 2 moved as one body. The undoped stacks' and crystalline oxides' values were calculated beforehand in the DFT code, with the same PAW files. A threshold shift is the vacuum step of a blank, which is the same stack with a layer of HfO₂, less this stack's. In trials with P alone, no chain of bonds joined the silica to the hafnia in 3 of 16 cells. The shift of such a cell is that of two separate faces with the oxide between them, and not of a bonded gate stack.", "check_against_measurements": "This method missed its check: for six elements, differences between mean shifts were 0.32 V off, where 0.25 was allowed and predicting no change gives 0.44. That supports a large change's direction, and not its size. The other quantities are unchecked. No measured shift was compared for Ac. No measured shift was compared for P.", "limits": "There is no silicon channel, gate metal or fixed charge, and the layer was put at the interface by hand. The potentials have no explicit long-range electrostatics. PET-MAD's energies favour large dipoles more than r²SCAN's do, so it probably exaggerates differences between layers. The slab's free faces can set its gap. The melt's height is fixed by an assumed volume for each oxide, which the added thickness mostly repeats.", "note": "This is one small glass. Its step scatters from glass to glass by 0.6 to 1.2 V, depending on the layer, so only the mean of many is a prediction. A state's shares are as the DFT code divides it among the atoms, and another division would give other shares.", "zero_of_the_shifts": "The blank only adds HfO₂ to HfO₂, which should shift nothing, yet its vacuum step lies 0.26 ± 0.05 V from that of the stack with no layer, for an unknown cause. So the zero of these shifts is unsure by about that much, and those from the blank were mostly more negative than the measured ones.", "threshold_shift_of_all_cells_V": {"mean": -0.328, "standard_error": 0.091, "cells": 127, "mean_from_the_stack_with_no_layer": -0.067}, "r2SCAN": {"vacuum_step_hafnia_less_silica_eV": -0.268, "slab_gap_eV": 4.223, "highest_filled_state_shares": {"O": 0.94, "Si": 0.0, "Hf": 0.04, "P": 0.0, "Ac": 0.02}, "lowest_empty_state_shares": {"O": 0.69, "Si": 0.29, "Hf": 0.0, "P": 0.0, "Ac": 0.02}, "threshold_shift_V": -1.317, "largest_force_left_eV_per_angstrom": 0.12, "dopants": {"Ac": {"effective_coordination_number": 5.17, "oxygen_bond_angstrom": 2.493, "share_of_its_oxygens_on_Si": 0.2, "share_of_its_oxygens_on_Hf": 0.5}, "P": {"effective_coordination_number": 3.92, "oxygen_bond_angstrom": 1.538, "share_of_its_oxygens_on_Si": 0.12, "share_of_its_oxygens_on_Hf": 0.56}}, "Si_O_Si_bridges": 46, "oxygens_on_one_Si": 4, "O_O_bonds": 0}, "structure_from_the_learned_potentials": {"cell_angstrom": [10.5, 10.5, 30.0], "elements": "O O Si O O O O Si O O O Si O O O Si O Si Si O O O O O O O Si O Si Si O O O Si O O Si O Si O Si O O O O Si O O Si O Si O O O O Si O O Si O O Si Si O O Si Si O Si Si O O O Hf O Hf O Hf Hf Hf Hf Hf O O O O O Hf O O O O O O O Hf O Hf O Hf O Hf O O Hf O Hf O Hf O O O Hf O O O O Hf O O O O O Hf O Hf Hf O O O Hf O Hf O O O O Hf O Hf O O O O O O P P Ac O Ac O O O O O Ac P O P Ac O O O O O O O", "tags": "011101100111100111110100110110010101000001100110000011000111101100001101111222121222221211121211222122211122121111222122121211211211111122222121111111111111111111111111", "positions_angstrom": [[8.967, 6.445, 8.168], [10.39, 9.628, 12.693], [3.064, 4.104, 11.578], [4.806, 6.818, 9.759], [9.405, 0.626, 8.054], [0.342, 5.546, 13.646], [9.24, 4.812, 10.29], [9.169, 3.607, 6.299], [5.308, 5.463, 5.34], [4.692, 3.887, 14.481], [7.944, 8.637, 12.718], [7.425, 7.352, 11.86], [3.454, 8.187, 11.791], [7.286, 8.563, 7.932], [1.901, 3.538, 7.581], [0.554, 0.496, 11.97], [7.419, 10.428, 9.817], [2.067, 4.379, 8.946], [9.08, 10.449, 9.484], [2.845, 9.504, 9.675], [4.008, 9.13, 7.421], [3.686, 4.643, 9.042], [6.119, 5.39, 7.773], [0.86, 5.498, 8.841], [4.948, 10.277, 11.171], [8.278, 0.697, 13.395], [3.455, 10.267, 8.416], [8.668, 3.325, 12.461], [3.379, 9.711, 11.18], [6.698, 5.622, 6.221], [3.082, 10.198, 5.259], [10.099, 0.571, 10.601], [2.336, 0.606, 7.592], [8.921, 9.714, 13.422], [7.866, 4.524, 5.874], [4.34, 3.196, 11.313], [9.377, 0.523, 6.427], [7.292, 7.122, 5.865], [1.704, 3.716, 5.978], [3.676, 7.601, 5.125], [1.979, 0.696, 5.998], [2.163, 0.035, 11.87], [8.248, 6.048, 12.4], [3.804, 6.419, 7.305], [4.608, 0.813, 8.939], [5.912, 3.038, 11.439], [6.36, 2.052, 10.274], [8.884, 2.026, 5.975], [8.414, 7.812, 8.842], [9.402, 3.874, 7.884], [4.685, 5.792, 8.496], [0.396, 0.261, 5.85], [1.901, 3.803, 10.483], [3.485, 5.674, 11.777], [2.661, 4.949, 5.415], [9.754, 5.168, 8.789], [0.123, 4.007, 5.617], [0.422, 1.754, 12.892], [7.781, 2.272, 13.473], [6.704, 4.42, 11.165], [7.686, 7.436, 10.268], [7.172, 8.71, 6.298], [8.276, 4.648, 11.566], [6.295, 2.342, 12.851], [8.358, 9.813, 5.929], [4.127, 9.036, 5.804], [3.829, 6.07, 5.722], [2.122, 2.226, 5.422], [4.439, 6.932, 11.343], [5.873, 0.55, 10.003], [5.762, 9.239, 5.632], [9.536, 8.887, 9.267], [8.019, 2.925, 14.899], [9.073, 0.333, 20.664], [3.747, 9.645, 21.114], [3.844, 9.475, 23.34], [0.342, 5.594, 24.82], [2.091, 1.638, 24.443], [3.737, 8.545, 19.278], [7.339, 4.231, 23.35], [5.803, 5.714, 20.729], [2.092, 6.891, 24.448], [9.082, 5.641, 22.868], [7.344, 8.039, 24.875], [9.08, 0.39, 22.857], [0.342, 8.037, 24.871], [3.812, 4.501, 21.203], [0.341, 4.228, 23.345], [2.087, 9.867, 19.087], [0.25, 6.984, 20.834], [5.66, 1.867, 19.44], [5.594, 8.361, 23.059], [7.433, 4.483, 21.274], [2.09, 5.64, 22.865], [8.07, 5.414, 16.972], [2.208, 4.856, 17.21], [7.339, 2.786, 24.873], [7.341, 9.477, 23.34], [9.088, 3.115, 23.056], [8.983, 5.811, 20.734], [9.091, 8.361, 23.056], [0.34, 9.476, 23.342], [7.336, 0.344, 24.814], [2.086, 7.283, 19.114], [6.95, 0.59, 18.12], [0.447, 9.673, 21.148], [9.087, 1.64, 24.442], [5.59, 3.114, 23.059], [2.052, 0.61, 20.781], [5.593, 5.643, 22.866], [3.654, 3.342, 17.522], [3.804, 1.709, 21.146], [0.486, 3.216, 19.456], [2.248, 2.025, 19.294], [3.843, 0.341, 24.813], [2.093, 3.111, 23.054], [0.342, 2.784, 24.866], [0.303, 8.448, 19.323], [5.589, 0.391, 22.855], [3.842, 8.036, 24.87], [9.101, 9.406, 19.36], [2.092, 8.361, 23.056], [7.366, 6.898, 20.463], [5.593, 6.89, 24.453], [2.558, 3.584, 13.033], [4.077, 3.172, 19.618], [5.589, 1.637, 24.443], [0.926, 3.074, 17.374], [5.441, 9.799, 19.017], [0.333, 0.343, 24.813], [5.385, 0.423, 20.799], [2.065, 4.619, 19.24], [2.119, 5.977, 20.745], [7.241, 10.161, 21.236], [0.073, 5.356, 16.84], [8.344, 1.507, 19.206], [7.338, 5.594, 24.83], [9.09, 6.891, 24.452], [3.838, 2.783, 24.872], [3.842, 4.228, 23.347], [2.088, 0.388, 22.86], [0.393, 4.439, 21.147], [3.841, 5.593, 24.822], [5.483, 4.613, 19.112], [1.995, 6.875, 16.341], [0.217, 1.675, 20.687], [3.284, 3.393, 14.429], [3.519, 7.256, 16.252], [10.474, 3.441, 14.543], [9.364, 4.503, 18.946], [1.351, 7.376, 13.933], [5.833, 7.144, 12.126], [2.341, 4.321, 15.258], [8.331, 10.246, 16.837], [4.135, 6.994, 20.503], [9.386, 9.162, 14.919], [2.304, 1.099, 17.025], [9.354, 5.566, 17.735], [4.137, 5.958, 16.844], [9.721, 9.972, 16.289], [6.044, 3.955, 16.623], [0.017, 0.724, 15.907], [3.759, 7.536, 14.783], [3.018, 1.968, 14.868], [6.133, 1.656, 16.801], [0.131, 9.074, 17.126], [9.495, 6.845, 18.58], [3.847, 8.457, 17.164]]}, "structure_after_r2SCAN": {"cell_angstrom": [10.5, 10.5, 30.0], "elements": "O O Si O O O O Si O O O Si O O O Si O Si Si O O O O O O O Si O Si Si O O O Si O O Si O Si O Si O O O O Si O O Si O Si O O O O Si O O Si O O Si Si O O Si Si O Si Si O O O Hf O Hf O Hf Hf Hf Hf Hf O O O O O Hf O O O O O O O Hf O Hf O Hf O Hf O O Hf O Hf O Hf O O O Hf O O O O Hf O O O O O Hf O Hf Hf O O O Hf O Hf O O O O Hf O Hf O O O O O O P P Ac O Ac O O O O O Ac P O P Ac O O O O O O O", "tags": "011101100111100111110100110110010101000001100110000011000111101100001101111222121222221211121211222122211122121111222122121211211211111122222121111111111111111111111111", "positions_angstrom": [[8.967, 6.445, 8.168], [10.377, 9.608, 12.667], [3.07, 4.094, 11.576], [4.81, 6.822, 9.747], [9.405, 0.626, 8.054], [0.33, 5.538, 13.628], [9.244, 4.816, 10.284], [9.169, 3.607, 6.299], [5.308, 5.463, 5.34], [4.693, 3.912, 14.422], [7.946, 8.63, 12.724], [7.435, 7.347, 11.864], [3.468, 8.178, 11.77], [7.286, 8.563, 7.932], [1.901, 3.538, 7.581], [0.556, 0.474, 11.967], [7.424, 10.424, 9.813], [2.069, 4.379, 8.95], [9.084, 10.445, 9.487], [2.848, 9.502, 9.67], [4.008, 9.13, 7.421], [3.686, 4.64, 9.015], [6.119, 5.39, 7.773], [0.86, 5.498, 8.841], [4.952, 10.274, 11.16], [8.275, 0.692, 13.375], [3.455, 10.267, 8.416], [8.669, 3.308, 12.439], [3.387, 9.7, 11.18], [6.698, 5.622, 6.221], [3.082, 10.198, 5.259], [10.115, 0.558, 10.583], [2.336, 0.606, 7.592], [8.92, 9.716, 13.425], [7.866, 4.524, 5.874], [4.347, 3.195, 11.279], [9.377, 0.523, 6.427], [7.292, 7.122, 5.865], [1.704, 3.716, 5.978], [3.676, 7.601, 5.125], [1.979, 0.696, 5.998], [2.167, 0.012, 11.867], [8.243, 6.038, 12.389], [3.804, 6.419, 7.305], [4.608, 0.813, 8.939], [5.918, 3.034, 11.42], [6.363, 2.056, 10.24], [8.884, 2.026, 5.975], [8.414, 7.812, 8.842], [9.402, 3.874, 7.884], [4.685, 5.792, 8.496], [0.396, 0.261, 5.85], [1.912, 3.792, 10.47], [3.502, 5.661, 11.749], [2.661, 4.949, 5.415], [9.754, 5.168, 8.789], [0.123, 4.007, 5.617], [0.426, 1.734, 12.874], [7.777, 2.266, 13.456], [6.713, 4.414, 11.151], [7.693, 7.448, 10.266], [7.172, 8.71, 6.298], [8.285, 4.636, 11.57], [6.296, 2.314, 12.815], [8.358, 9.813, 5.929], [4.127, 9.036, 5.804], [3.829, 6.07, 5.722], [2.122, 2.226, 5.422], [4.449, 6.924, 11.341], [5.877, 0.55, 10.004], [5.762, 9.239, 5.632], [9.542, 8.886, 9.24], [8.0, 2.934, 14.875], [9.097, 0.4, 20.662], [3.766, 9.694, 21.134], [3.86, 9.545, 23.346], [0.359, 5.664, 24.826], [2.108, 1.708, 24.45], [3.761, 8.594, 19.297], [7.356, 4.301, 23.356], [5.826, 5.764, 20.728], [2.109, 6.961, 24.454], [9.099, 5.711, 22.875], [7.361, 8.109, 24.881], [9.096, 0.46, 22.863], [0.358, 8.107, 24.877], [3.824, 4.549, 21.21], [0.358, 4.298, 23.352], [2.118, 9.923, 19.092], [0.252, 7.039, 20.834], [5.705, 1.924, 19.466], [5.611, 8.431, 23.066], [7.454, 4.535, 21.28], [2.107, 5.71, 22.871], [8.111, 5.479, 16.964], [2.234, 4.884, 17.196], [7.356, 2.856, 24.879], [7.358, 9.547, 23.346], [9.105, 3.185, 23.063], [9.004, 5.864, 20.734], [9.108, 8.431, 23.062], [0.357, 9.546, 23.348], [7.353, 0.414, 24.821], [2.107, 7.343, 19.152], [6.975, 0.636, 18.132], [0.469, 9.73, 21.158], [9.104, 1.71, 24.449], [5.607, 3.184, 23.065], [2.069, 0.666, 20.785], [5.61, 5.713, 22.873], [3.684, 3.374, 17.528], [3.825, 1.758, 21.151], [0.502, 3.263, 19.447], [2.265, 2.09, 19.315], [3.86, 0.411, 24.819], [2.11, 3.181, 23.06], [0.359, 2.854, 24.872], [0.324, 8.508, 19.319], [5.606, 0.461, 22.861], [3.859, 8.105, 24.877], [9.133, 9.479, 19.354], [2.109, 8.431, 23.062], [7.389, 6.939, 20.438], [5.61, 6.96, 24.459], [2.549, 3.582, 13.016], [4.104, 3.218, 19.622], [5.606, 1.707, 24.449], [0.942, 3.119, 17.372], [5.446, 9.857, 19.025], [0.35, 0.413, 24.819], [5.406, 0.474, 20.802], [2.079, 4.677, 19.228], [2.128, 6.02, 20.745], [7.266, 10.221, 21.239], [0.11, 5.409, 16.832], [8.392, 1.572, 19.204], [7.355, 5.664, 24.837], [9.107, 6.961, 24.458], [3.855, 2.853, 24.879], [3.858, 4.298, 23.353], [2.105, 0.458, 22.866], [0.422, 4.489, 21.151], [3.858, 5.663, 24.828], [5.498, 4.661, 19.123], [2.029, 6.926, 16.374], [0.242, 1.731, 20.697], [3.286, 3.423, 14.413], [3.55, 7.296, 16.253], [10.487, 3.421, 14.592], [9.401, 4.584, 18.944], [1.296, 7.396, 13.967], [5.842, 7.134, 12.116], [2.36, 4.369, 15.236], [8.37, 10.312, 16.838], [4.168, 7.041, 20.507], [9.4, 9.189, 14.924], [2.357, 1.127, 17.041], [9.394, 5.638, 17.724], [4.17, 5.977, 16.799], [9.747, 10.032, 16.28], [6.069, 4.024, 16.604], [0.044, 0.769, 15.869], [3.765, 7.631, 14.798], [3.005, 2.006, 14.855], [6.156, 1.674, 16.818], [0.172, 9.147, 17.115], [9.531, 6.925, 18.55], [3.908, 8.46, 17.201]]}, "run_times": ["melt and quench of 2 cells with the learned potential PET-MAD, 64 runs (168 atoms): 2,144 to 7,727 s each on 4 vCPUs (AMD EPYC, Intel Xeon).", "r²SCAN relaxation, 127 runs (168 atoms): 392 to 2,006 s each on 16 vCPUs (AMD EPYC, Intel Xeon).", "HSE06 single point, 4 runs (168 atoms): 931 to 1,715 s each on 16 vCPUs (AMD EPYC, Intel Xeon)."]}